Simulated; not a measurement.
{"pair": "Pd–Pd", "atomic_numbers": [46, 46], "series": ["Short-range repulsion between Pd and another atom", "Short-range repulsion between two atoms of one element"], "about": "The energy of two neutral atoms as they're pushed together, over that of the separate atoms in the same method. It sets how an ion scatters and slows in plasma etching, sputtering and implantation. Each value is that of the lowest electronic state found with the nuclei at rest. A real collision can be too fast to stay in that state, and can eject electrons, and in a solid the neighbours change the last few eV.", "method": "All-electron calculations in PySCF, spin-unrestricted, with scalar relativity (spin-free X2C), Gaussian nuclei, density fitting and no spin–orbit coupling. The basis is Dyall's uncontracted all-electron triple-zeta one, to which we added even-tempered diffuse functions, and d and f functions in its gaps. It has no counterpoise correction. Of the functionals, r²SCAN is the main one, and only ωB97M-V has a term for dispersion.", "search": "At each distance r²SCAN searched the spins and the numbers of filled σ, π, δ and φ orbitals, in the like double-zeta basis, with real orbitals and the symmetry C2v. It moved one electron at a time, tried the neighbouring distances' configurations and orbitals, and tried opposite spins on the two atoms. The other methods ranked up to twelve of its configurations within 2 eV of its lowest, in that basis. Its own lowest few and each of theirs were then run in the triple-zeta basis, where each method gives its lowest. They all start from r²SCAN's orbitals, so they can miss a state that it puts higher or lacks, as where Hartree–Fock would part the two spins further, or slide into another of the same symmetry. No solution's stability was tested, so one may be a saddle point, and too high. For each free atom, up to eight within 2 eV were run in every method. A d-block atom was also run from every high-spin filling of its s and d orbitals, and of their hybrids. Under about 100 eV, Hartree–Fock then made a like search of its own for the pair, and gives the lower of its two results. MP2 and CCSD(T) weren't run on that search's states.", "correlated_methods": "CCSD(T) is unrestricted MP2 in the triple-zeta basis, plus the difference between CCSD(T) and MP2 in the double-zeta one, without its highest empty orbitals. For the pair it's the lowest over the configurations that are lowest in r²SCAN, ωB97M-V or MP2. A run with an amplitude over 0.6 has broken down, and isn't counted, for the pair or for an atom. CCSD(T) also needs the same Hartree–Fock determinant in both bases. So under 100 eV it isn't given where a jump in the difference between their MP2 correlation energies suggests otherwise, as at about 0.2% of points. MP2 and CCSD(T) correlate the outer 36 of the 92 electrons, and are given only at distances where a gap still lies between those and the rest. In MP2 tests of four heavy pairs that freeze shallow shells, that raised the repulsion by up to 4% at 20 to 110 eV, and by up to 16% at a few eV.", "formulas": "ZBL, Kr–C and Molière aren't calculations of this pair. They're the general screened Coulomb formulas that simulators of sputtering and implantation use, with the last two on Firsov's screening length, as in SDTrimSP's manual (Mutzke et al., report IPP 2019-02).", "numerical_checks": "A sample of 89 pairs was searched again, about twice as widely. Atoms with open d shells are the hardest to search, and there is one such atom in 39 of those pairs, and two in 14. Of the sample's 1845 distances, the second search was over 0.05 eV lower at 5 (at worst by 0.08 eV, for Mg–La at 2.2 Å, or 4% of its energy of 2.11 eV), and the first at 4 (at worst by 0.12 eV, for Br–Zr at 2 Å, or 7.1% of its energy of -1.67 eV). At 24 test geometries of 12 pairs, a much finer grid, exact integrals on the same density, and dropping fewer nearly dependent functions each moved r²SCAN's repulsion by at most 0.004 eV, and at most 0.7%.", "lab_check": "This sort of pair hasn't been checked against measurements, which we have only for pairs of noble gases. Pairs of noble gases missed our check against 26 curves of 14 pairs, which were fitted to the scattering of fast beams between 1954 and 1974, and mostly come from one review (Leonas, Sov. Phys. Usp. 15, 266 (1973)). At the middles of those curves, from 0.4 to 78 eV, r²SCAN's closest approach is off by a mean 5.4% (the mark was 5%, the signed mean is +3.7% and the worst 13%), CCSD(T)'s by 5.4% and the ZBL formula's by 9.7%. In its changes between pairs, of a mean 0.61 Å, r²SCAN is off by 21% (the mark was a third), with the right sign in 219 of the 222 over 0.1 Å.", "doubts": ["Some of these results are doubtful; see the notes after them."], "free_atoms_in_r²SCAN": {"Pd": {"spin": 0, "highest_filled_level_eV": -4.03, "spin_in_other_methods": {"Hartree–Fock": 2}}}, "energies_eV": [{"distance_Å": 0.35, "r²SCAN": 8368.0, "LDA": 8344.7, "PBE0": 8363.1, "ωB97M-V": 8369.1, "Hartree–Fock": 8381.9, "ZBL": 8382.6, "Kr–C": 7866.2, "Molière": 8808.7}, {"distance_Å": 0.4, "r²SCAN": 5733.2, "LDA": 5714.8, "PBE0": 5729.6, "ωB97M-V": 5734.3, "Hartree–Fock": 5743.0, "MP2": 5741.8, "CCSD(T)": 5741.6, "ZBL": 5796.2, "Kr–C": 5411.5, "Molière": 6334.7}, {"distance_Å": 0.45, "r²SCAN": 4095.8, "LDA": 4081.1, "PBE0": 4093.6, "ωB97M-V": 4097.6, "Hartree–Fock": 4103.5, "MP2": 4102.9, "CCSD(T)": 4103.1, "ZBL": 4120.4, "Kr–C": 3821.5, "Molière": 4654.9}, {"distance_Å": 0.5, "r²SCAN": 3025.9, "LDA": 3014.5, "PBE0": 3024.8, "ωB97M-V": 3028.3, "Hartree–Fock": 3034.4, "MP2": 3031.4, "CCSD(T)": 3031.7, "ZBL": 2995.7, "Kr–C": 2757.8, "Molière": 3475.2}, {"distance_Å": 0.6, "r²SCAN": 1726.1, "LDA": 1716.7, "PBE0": 1725.1, "ωB97M-V": 1728.0, "Hartree–Fock": 1733.3, "MP2": 1730.1, "CCSD(T)": 1730.3, "ZBL": 1668.8, "Kr–C": 1512.8, "Molière": 2003.2}, {"distance_Å": 0.7, "r²SCAN": 990.5, "LDA": 983.4, "PBE0": 989.6, "ωB97M-V": 992.2, "Hartree–Fock": 994.9, "MP2": 992.8, "CCSD(T)": 993.1, "ZBL": 979.8, "Kr–C": 875.0, "Molière": 1191.1}, {"distance_Å": 0.8, "r²SCAN": 570.7, "LDA": 566.1, "PBE0": 570.3, "ωB97M-V": 572.3, "Hartree–Fock": 573.0, "MP2": 572.4, "CCSD(T)": 572.3, "ZBL": 598.2, "Kr–C": 526.0, "Molière": 723.7}, {"distance_Å": 0.9, "r²SCAN": 341.3, "LDA": 338.2, "PBE0": 341.3, "ωB97M-V": 342.9, "Hartree–Fock": 342.5, "MP2": 342.4, "CCSD(T)": 342.2, "ZBL": 376.6, "Kr–C": 325.3, "Molière": 446.9}, {"distance_Å": 1.0, "r²SCAN": 212.1, "LDA": 209.8, "PBE0": 212.3, "ωB97M-V": 213.6, "Hartree–Fock": 213.3, "MP2": 212.7, "CCSD(T)": 212.5, "ZBL": 243.3, "Kr–C": 205.5, "Molière": 279.4}, {"distance_Å": 1.1, "r²SCAN": 135.4, "LDA": 133.6, "PBE0": 135.9, "ωB97M-V": 137.3, "Hartree–Fock": 137.2, "MP2": 135.7, "CCSD(T)": 136.1, "ZBL": 160.7, "Kr–C": 131.8, "Molière": 176.5}, {"distance_Å": 1.2, "r²SCAN": 86.59, "LDA": 85.05, "PBE0": 87.34, "ωB97M-V": 88.69, "Hartree–Fock": 88.81, "MP2": 87.02, "CCSD(T)": 87.5, "ZBL": 108.3, "Kr–C": 85.62, "Molière": 112.4}, {"distance_Å": 1.3, "r²SCAN": 55.23, "LDA": 53.62, "PBE0": 56.12, "ωB97M-V": 57.41, "Hartree–Fock": 58.57, "MP2": 55.73, "CCSD(T)": 56.18, "ZBL": 74.3, "Kr–C": 56.13, "Molière": 72.07}, {"distance_Å": 1.4, "r²SCAN": 34.7, "LDA": 33.05, "PBE0": 35.56, "ωB97M-V": 36.8, "Hartree–Fock": 38.42, "MP2": 35.15, "CCSD(T)": 35.49, "ZBL": 51.82, "Kr–C": 37.08, "Molière": 46.49}, {"distance_Å": 1.5, "r²SCAN": 21.24, "LDA": 19.78, "PBE0": 22.12, "ωB97M-V": 23.24, "Hartree–Fock": 25.04, "MP2": 21.24, "CCSD(T)": 21.87, "ZBL": 36.7, "Kr–C": 24.65, "Molière": 30.15}, {"distance_Å": 1.6, "r²SCAN": 12.65, "LDA": 11.36, "PBE0": 13.56, "ωB97M-V": 14.59, "Hartree–Fock": 16.42, "MP2": 12.62, "CCSD(T)": 13.27, "ZBL": 26.34, "Kr–C": 16.47, "Molière": 19.64}, {"distance_Å": 1.8, "r²SCAN": 3.687, "LDA": 2.769, "PBE0": 4.656, "ωB97M-V": 5.675, "Hartree–Fock": 7.075, "MP2": 3.788, "CCSD(T)": 4.385, "ZBL": 14.07, "Kr–C": 7.443, "Molière": 8.425}, {"distance_Å": 2.0, "r²SCAN": 0.184, "LDA": -0.538, "PBE0": 1.177, "ωB97M-V": 1.948, "Hartree–Fock": 2.798, "MP2": 0.542, "CCSD(T)": 0.943, "ZBL": 7.811, "Kr–C": 3.409, "Molière": 3.66}, {"distance_Å": 2.2, "r²SCAN": -1.096, "LDA": -1.455, "PBE0": -0.397, "ωB97M-V": 0.268, "Hartree–Fock": 0.863, "MP2": -0.121, "CCSD(T)": -0.354, "ZBL": 4.471, "Kr–C": 1.577, "Molière": 1.606}, {"distance_Å": 2.4, "r²SCAN": -1.502, "LDA": -1.754, "PBE0": -0.857, "ωB97M-V": -0.229, "Hartree–Fock": -0.031, "MP2": -0.35, "CCSD(T)": -0.742, "ZBL": 2.619, "Kr–C": 0.736, "Molière": 0.711}], "closest_approach": {"about": "The turning point of a head-on collision with that energy in the centre-of-mass frame, by interpolating each method's energies.", "values": [{"energy_eV": 1, "distance_Å": {"r²SCAN": 1.932, "LDA": 1.88, "PBE0": 2.016, "ωB97M-V": 2.086, "Hartree–Fock": 2.182, "MP2": 1.944, "CCSD(T)": 1.994, "ZBL": 2.777, "Kr–C": 2.319, "Molière": 2.316}, "formulas'_errors_in_%_of_r²SCAN's_distance": {"ZBL": 43.7, "Kr–C": 20.1, "Molière": 19.9}, "of_the_methods_but_Hartree–Fock": {"spread_in_%_of_r²SCAN's_distance": 10.7, "against_ZBL": "all stop the atoms closer together"}}, {"energy_eV": 3, "distance_Å": {"r²SCAN": 1.827, "LDA": 1.791, "PBE0": 1.875, "ωB97M-V": 1.926, "Hartree–Fock": 1.986, "MP2": 1.831, "CCSD(T)": 1.859, "ZBL": 2.349, "Kr–C": 2.033, "Molière": 2.048}, "formulas'_errors_in_%_of_r²SCAN's_distance": {"ZBL": 28.5, "Kr–C": 11.3, "Molière": 12.1}, "of_the_methods_but_Hartree–Fock": {"spread_in_%_of_r²SCAN's_distance": 7.4, "against_ZBL": "all stop the atoms closer together"}}, {"energy_eV": 10, "distance_Å": {"r²SCAN": 1.642, "LDA": 1.622, "PBE0": 1.659, "ωB97M-V": 1.681, "Hartree–Fock": 1.719, "MP2": 1.642, "CCSD(T)": 1.654, "ZBL": 1.915, "Kr–C": 1.725, "Molière": 1.759}, "formulas'_errors_in_%_of_r²SCAN's_distance": {"ZBL": 16.6, "Kr–C": 5.0, "Molière": 7.1}, "of_the_methods_but_Hartree–Fock": {"spread_in_%_of_r²SCAN's_distance": 3.6, "against_ZBL": "all stop the atoms closer together"}}, {"energy_eV": 30, "distance_Å": {"r²SCAN": 1.43, "LDA": 1.419, "PBE0": 1.436, "ωB97M-V": 1.445, "Hartree–Fock": 1.458, "MP2": 1.432, "CCSD(T)": 1.435, "ZBL": 1.56, "Kr–C": 1.452, "Molière": 1.501}, "formulas'_errors_in_%_of_r²SCAN's_distance": {"ZBL": 9.1, "Kr–C": 1.5, "Molière": 5.0}, "of_the_methods_but_Hartree–Fock": {"spread_in_%_of_r²SCAN's_distance": 1.8, "against_ZBL": "all stop the atoms closer together"}}, {"energy_eV": 100, "distance_Å": {"r²SCAN": 1.168, "LDA": 1.164, "PBE0": 1.169, "ωB97M-V": 1.172, "Hartree–Fock": 1.172, "MP2": 1.169, "CCSD(T)": 1.17, "ZBL": 1.221, "Kr–C": 1.164, "Molière": 1.226}, "formulas'_errors_in_%_of_r²SCAN's_distance": {"ZBL": 4.5, "Kr–C": -0.3, "Molière": 5.0}, "of_the_methods_but_Hartree–Fock": {"spread_in_%_of_r²SCAN's_distance": 0.7, "against_ZBL": "all stop the atoms closer together"}}, {"energy_eV": 300, "distance_Å": {"r²SCAN": 0.926, "LDA": 0.924, "PBE0": 0.926, "ωB97M-V": 0.927, "Hartree–Fock": 0.927, "MP2": 0.927, "CCSD(T)": 0.927, "ZBL": 0.951, "Kr–C": 0.917, "Molière": 0.985}, "formulas'_errors_in_%_of_r²SCAN's_distance": {"ZBL": 2.7, "Kr–C": -1.0, "Molière": 6.3}, "of_the_methods_but_Hartree–Fock": {"spread_in_%_of_r²SCAN's_distance": 0.3, "against_ZBL": "all stop the atoms closer together"}}, {"energy_eV": 1000, "distance_Å": {"r²SCAN": 0.698, "LDA": 0.697, "PBE0": 0.698, "ωB97M-V": 0.699, "Hartree–Fock": 0.699, "MP2": 0.699, "CCSD(T)": 0.699, "ZBL": 0.696, "Kr–C": 0.675, "Molière": 0.735}, "formulas'_errors_in_%_of_r²SCAN's_distance": {"ZBL": -0.3, "Kr–C": -3.4, "Molière": 5.2}, "of_the_methods_but_Hartree–Fock": {"spread_in_%_of_r²SCAN's_distance": 0.3, "against_ZBL": "all stop the atoms farther apart"}}, {"energy_eV": 3000, "distance_Å": {"r²SCAN": 0.501, "LDA": 0.501, "PBE0": 0.501, "ωB97M-V": 0.502, "Hartree–Fock": 0.502, "MP2": 0.502, "CCSD(T)": 0.502, "ZBL": 0.4998, "Kr–C": 0.4868, "Molière": 0.526}, "formulas'_errors_in_%_of_r²SCAN's_distance": {"ZBL": -0.3, "Kr–C": -2.9, "Molière": 4.9}, "of_the_methods_but_Hartree–Fock": {"spread_in_%_of_r²SCAN's_distance": 0.2, "against_ZBL": "all stop the atoms farther apart"}}]}, "momentum_transfer_cross_section": {"about": "The classical scattering integral of 1 − cos θ over the impact area, at that energy in the centre-of-mass frame, by our own quadrature. A calculated curve counts only where it's positive, so the pair's attraction is left out. The nuclear stopping is the energy that the moving atom loses to one at rest, integrated over the impact area, and so is that area times half its loss in a head-on collision. It's for the elements' mean masses, and leaves out electronic stopping.", "values": [{"energy_eV": 100, "area_Å²": {"r²SCAN": 4.9, "LDA": 4.86, "PBE0": 4.91, "ωB97M-V": 4.94, "Hartree–Fock": 4.96, "MP2": 4.91, "CCSD(T)": 4.92, "ZBL": 5.42, "Kr–C": 4.87, "Molière": 5.33}, "formulas'_errors_in_%_of_r²SCAN's_area": {"ZBL": 10.5, "Kr–C": -0.7, "Molière": 8.7}, "nuclear_stopping": {"Pd on Pd": {"energy_in_the_laboratory_eV": 200, "eV_Å²": {"r²SCAN": 490.0, "ZBL": 542.0}}}}, {"energy_eV": 300, "area_Å²": {"r²SCAN": 3.17, "LDA": 3.16, "PBE0": 3.17, "ωB97M-V": 3.18, "Hartree–Fock": 3.17, "MP2": 3.18, "CCSD(T)": 3.17, "ZBL": 3.36, "Kr–C": 3.11, "Molière": 3.53}, "formulas'_errors_in_%_of_r²SCAN's_area": {"ZBL": 5.9, "Kr–C": -2.0, "Molière": 11.4}, "nuclear_stopping": {"Pd on Pd": {"energy_in_the_laboratory_eV": 600, "eV_Å²": {"r²SCAN": 952.0, "ZBL": 1010.0}}}}, {"energy_eV": 1000, "area_Å²": {"r²SCAN": 1.83, "LDA": 1.83, "PBE0": 1.83, "ωB97M-V": 1.83, "Hartree–Fock": 1.83, "MP2": 1.83, "CCSD(T)": 1.83, "ZBL": 1.86, "Kr–C": 1.75, "Molière": 2.06}, "formulas'_errors_in_%_of_r²SCAN's_area": {"ZBL": 1.5, "Kr–C": -4.7, "Molière": 12.2}, "nuclear_stopping": {"Pd on Pd": {"energy_in_the_laboratory_eV": 2000, "eV_Å²": {"r²SCAN": 1830.0, "ZBL": 1860.0}}}}, {"energy_eV": 3000, "area_Å²": {"r²SCAN": 1.02, "LDA": 1.01, "PBE0": 1.02, "ωB97M-V": 1.02, "Hartree–Fock": 1.02, "MP2": 1.02, "CCSD(T)": 1.02, "ZBL": 0.998, "Kr–C": 0.944, "Molière": 1.12}, "formulas'_errors_in_%_of_r²SCAN's_area": {"ZBL": -1.7, "Kr–C": -7.1, "Molière": 10.0}, "nuclear_stopping": {"Pd on Pd": {"energy_in_the_laboratory_eV": 6000, "eV_Å²": {"r²SCAN": 3050.0, "ZBL": 2990.0}}}}]}, "electronic_states": {"about": "In r²SCAN. The screening is the energy as a share of the bare nuclei's repulsion. The spin is the excess of electrons with one spin over those with the other, or 2S. Where S² is well over S(S + 1), the determinant mixes several spin states, and its spin needn't be the true ground state's. Other methods' spins are given where their lowest configuration's differs. A dipole is positive if the second atom's end is. The next configuration's energy is over the lowest's, and is given only where one that was run lies within 1 eV. It has to differ in its numbers of σ, π, δ or φ electrons, or of doubly filled orbitals.", "values": [{"distance_Å": 0.35, "screening": 0.0961, "electrons": "36 σ, 38 π, 14 δ, 4 φ", "spin": 4, "S²": 6.03, "highest_filled_level_eV": -5.15, "starts_tried": 25}, {"distance_Å": 0.4, "screening": 0.0753, "electrons": "36 σ, 38 π, 14 δ, 4 φ", "spin": 4, "S²": 6.02, "highest_filled_level_eV": -5.11, "starts_tried": 29}, {"distance_Å": 0.45, "screening": 0.0605, "electrons": "36 σ, 37 π, 16 δ, 3 φ", "spin": 6, "S²": 12.03, "highest_filled_level_eV": -4.68, "spin_in_other_methods": {"Hartree–Fock": 8}, "next_configuration_eV": 0.17, "starts_tried": 32}, {"distance_Å": 0.5, "screening": 0.0497, "electrons": "36 σ, 38 π, 17 δ, 1 φ", "spin": 4, "S²": 6.03, "highest_filled_level_eV": -5.45, "spin_in_other_methods": {"Hartree–Fock": 6}, "next_configuration_eV": 0.66, "starts_tried": 25}, {"distance_Å": 0.6, "screening": 0.034, "electrons": "36 σ, 40 π, 16 δ", "spin": 0, "S²": 0.42, "highest_filled_level_eV": -5.5, "next_configuration_eV": 0.78, "starts_tried": 13}, {"distance_Å": 0.7, "screening": 0.0228, "electrons": "36 σ, 40 π, 16 δ", "spin": 0, "S²": 0.0, "highest_filled_level_eV": -4.95, "spin_in_other_methods": {"ωB97M-V": 2}, "next_configuration_eV": 0.03, "starts_tried": 13}, {"distance_Å": 0.8, "screening": 0.015, "electrons": "37 σ, 39 π, 16 δ", "spin": 0, "S²": 1.04, "highest_filled_level_eV": -5.13, "spin_in_other_methods": {"LDA": 2, "PBE0": 2, "ωB97M-V": 2, "MP2": 2, "CCSD(T)": 2}, "next_configuration_eV": 0.39, "starts_tried": 11}, {"distance_Å": 0.9, "screening": 0.0101, "electrons": "38 σ, 38 π, 16 δ", "spin": 2, "S²": 2.02, "highest_filled_level_eV": -5.14, "next_configuration_eV": 0.01, "starts_tried": 17}, {"distance_Å": 1.0, "screening": 0.00696, "electrons": "38 σ, 38 π, 16 δ", "spin": 2, "S²": 2.02, "highest_filled_level_eV": -5.32, "next_configuration_eV": 0.45, "starts_tried": 17}, {"distance_Å": 1.1, "screening": 0.00489, "electrons": "37 σ, 39 π, 16 δ", "spin": 4, "S²": 6.01, "highest_filled_level_eV": -5.52, "next_configuration_eV": 0.68, "starts_tried": 17}, {"distance_Å": 1.2, "screening": 0.00341, "electrons": "37 σ, 39 π, 16 δ", "spin": 4, "S²": 6.01, "highest_filled_level_eV": -4.58, "spin_in_other_methods": {"Hartree–Fock": 6}, "next_configuration_eV": 0.66, "starts_tried": 16}, {"distance_Å": 1.3, "screening": 0.00236, "electrons": "37 σ, 39 π, 16 δ", "spin": 2, "S²": 2.01, "highest_filled_level_eV": -3.8, "spin_in_other_methods": {"Hartree–Fock": 4}, "next_configuration_eV": 0.51, "starts_tried": 19}, {"distance_Å": 1.4, "screening": 0.00159, "electrons": "37 σ, 39 π, 16 δ", "spin": 2, "S²": 2.01, "highest_filled_level_eV": -4.21, "spin_in_other_methods": {"LDA": 0, "PBE0": 0, "ωB97M-V": 0, "CCSD(T)": 0}, "next_configuration_eV": 0.02, "starts_tried": 17}, {"distance_Å": 1.5, "screening": 0.00105, "electrons": "36 σ, 40 π, 16 δ", "spin": 0, "S²": 0.0, "highest_filled_level_eV": -3.96, "next_configuration_eV": 0.24, "starts_tried": 18}, {"distance_Å": 1.6, "screening": 0.000664, "electrons": "36 σ, 40 π, 16 δ", "spin": 0, "S²": 0.0, "highest_filled_level_eV": -4.37, "next_configuration_eV": 0.21, "starts_tried": 18}, {"distance_Å": 1.8, "screening": 0.000218, "electrons": "37 σ, 39 π, 16 δ", "spin": 2, "S²": 2.01, "highest_filled_level_eV": -4.83, "spin_in_other_methods": {"MP2": 0, "CCSD(T)": 0}, "next_configuration_eV": 0.13, "starts_tried": 20}, {"distance_Å": 2.0, "screening": 1.2e-05, "electrons": "37 σ, 39 π, 16 δ", "spin": 2, "S²": 2.01, "highest_filled_level_eV": -5.27, "spin_in_other_methods": {"MP2": 0}, "next_configuration_eV": 0.13, "starts_tried": 19}, {"distance_Å": 2.2, "screening": -7.91e-05, "electrons": "36 σ, 40 π, 16 δ", "spin": 2, "S²": 2.0, "highest_filled_level_eV": -4.52, "next_configuration_eV": 0.19, "starts_tried": 20}, {"distance_Å": 2.4, "screening": -0.000118, "electrons": "36 σ, 40 π, 16 δ", "spin": 2, "S²": 2.0, "highest_filled_level_eV": -4.79, "spin_in_other_methods": {"Hartree–Fock": 0}, "next_configuration_eV": 0.56, "starts_tried": 17}]}, "convergence_with_the_basis": [{"distance_Å": 0.5, "r²SCAN_eV": {"double_zeta": 3053.8, "triple_zeta": 3025.9, "quadruple_zeta": 3014.9}, "triple_over_quadruple_in_%": 0.4}, {"distance_Å": 0.9, "r²SCAN_eV": {"double_zeta": 348.0, "triple_zeta": 341.3, "quadruple_zeta": 338.9}, "triple_over_quadruple_in_%": 0.7}, {"distance_Å": 1.4, "r²SCAN_eV": {"double_zeta": 35.54, "triple_zeta": 34.7, "quadruple_zeta": 34.61}, "triple_over_quadruple_in_%": 0.3}, {"distance_Å": 1.8, "r²SCAN_eV": {"double_zeta": 3.846, "triple_zeta": 3.687, "quadruple_zeta": 3.66}, "triple_over_quadruple_in_%": 0.7}], "against_VASP": {"about": "How close VASP's PAW files can come. These are other runs than those above: r²SCAN without spin and with Fermi smearing of 0.3 eV, for the pair and its atoms, so that both codes treat spin and occupations alike. The values are free energies. VASP had its PBE-made files, a cubic box of 11 Å and the stated cutoff. Its error is against PySCF with all electrons, and includes those of its frozen cores, its overlapping spheres, its cutoff and its box, and that of PySCF's basis. The box's reached 3.5% in tests with Cs, at 3 eV. VASP's error is given as a percentage only where the all-electron repulsion is over 3 eV. A null is a run that didn't converge or finish, as VASP's may not where its spheres overlap far.", "values": [{"distance_Å": 1.0, "all_electrons_eV": 212.6, "VASP_eV": {"Pd at 400 eV": 43.99, "Pd_pv at 400 eV": 189.0, "Pd_sv_GW at 900 eV": 250.0}, "error_in_%": {"Pd at 400 eV": -79.3, "Pd_pv at 400 eV": -11.1, "Pd_sv_GW at 900 eV": 17.6}}, {"distance_Å": 1.1, "all_electrons_eV": 136.1, "VASP_eV": {"Pd at 400 eV": 26.83, "Pd_pv at 400 eV": 116.2, "Pd_sv_GW at 900 eV": 151.0}, "error_in_%": {"Pd at 400 eV": -80.3, "Pd_pv at 400 eV": -14.6, "Pd_sv_GW at 900 eV": 10.9}}, {"distance_Å": 1.2, "all_electrons_eV": 87.22, "VASP_eV": {"Pd at 400 eV": 18.98, "Pd_pv at 400 eV": 73.49, "Pd_sv_GW at 900 eV": 93.65}, "error_in_%": {"Pd at 400 eV": -78.2, "Pd_pv at 400 eV": -15.8, "Pd_sv_GW at 900 eV": 7.4}}, {"distance_Å": 1.3, "all_electrons_eV": 55.38, "VASP_eV": {"Pd at 400 eV": 15.25, "Pd_pv at 400 eV": 47.9, "Pd_sv_GW at 900 eV": 58.57}, "error_in_%": {"Pd at 400 eV": -72.5, "Pd_pv at 400 eV": -13.5, "Pd_sv_GW at 900 eV": 5.8}}, {"distance_Å": 1.4, "all_electrons_eV": 34.75, "VASP_eV": {"Pd at 400 eV": 12.73, "Pd_pv at 400 eV": 31.81, "Pd_sv_GW at 900 eV": 36.22}, "error_in_%": {"Pd at 400 eV": -63.4, "Pd_pv at 400 eV": -8.5, "Pd_sv_GW at 900 eV": 4.2}}, {"distance_Å": 1.5, "all_electrons_eV": 21.43, "VASP_eV": {"Pd at 400 eV": 10.29, "Pd_pv at 400 eV": 21.08, "Pd_sv_GW at 900 eV": 21.99}, "error_in_%": {"Pd at 400 eV": -52.0, "Pd_pv at 400 eV": -1.7, "Pd_sv_GW at 900 eV": 2.6}}, {"distance_Å": 1.6, "all_electrons_eV": 12.85, "VASP_eV": {"Pd at 400 eV": 7.7, "Pd_pv at 400 eV": 13.51, "Pd_sv_GW at 900 eV": 13.03}, "error_in_%": {"Pd at 400 eV": -40.1, "Pd_pv at 400 eV": 5.2, "Pd_sv_GW at 900 eV": 1.4}}, {"distance_Å": 1.8, "all_electrons_eV": 3.814, "VASP_eV": {"Pd at 400 eV": 2.835, "Pd_pv at 400 eV": 4.244, "Pd_sv_GW at 900 eV": 3.829}, "error_in_%": {"Pd at 400 eV": -25.7, "Pd_pv at 400 eV": 11.3, "Pd_sv_GW at 900 eV": 0.4}}, {"distance_Å": 2.0, "all_electrons_eV": 0.202, "VASP_eV": {"Pd at 400 eV": -0.04, "Pd_pv at 400 eV": 0.266, "Pd_sv_GW at 900 eV": 0.199}}, {"distance_Å": 2.2, "all_electrons_eV": -1.137, "VASP_eV": {"Pd at 400 eV": -1.243, "Pd_pv at 400 eV": -1.147, "Pd_sv_GW at 900 eV": -1.143}}, {"distance_Å": 2.4, "all_electrons_eV": -1.505, "VASP_eV": {"Pd at 400 eV": -1.582, "Pd_pv at 400 eV": -1.526, "Pd_sv_GW at 900 eV": -1.51}}]}, "notes_on_the_results": {"doubts": ["At 0.45 Å a coupled-cluster amplitude is over 0.25, so one determinant describes the pair poorly, and MP2 and CCSD(T) are less sure there."]}, "run_times": ["a free atom's levels in PySCF, in r²SCAN and then Hartree–Fock, to choose its frozen core (1 atoms): 4 s on 16 vCPUs (AMD EPYC).", "all-electron runs of a free atom in PySCF: a search of its configurations in r²SCAN, and then LDA, PBE0, ωB97M-V, Hartree–Fock, MP2 and CCSD(T) (1 atoms): 96 s on 16 vCPUs (AMD EPYC).", "all-electron runs of the pair at each distance in PySCF: a search of its configurations in r²SCAN, and then LDA, PBE0, ωB97M-V, Hartree–Fock, MP2 and CCSD(T) (2 atoms): 10,123 s on 32 vCPUs (AMD EPYC).", "a search of the pair's configurations, in all-electron Hartree–Fock in PySCF (2 atoms): 4,648 s on 16 vCPUs (Intel Xeon).", "all-electron runs of a free atom in PySCF, from each high-spin filling of its s and d orbitals: r²SCAN, LDA, PBE0, ωB97M-V, Hartree–Fock, MP2 and CCSD(T) (1 atoms): 70 s on 16 vCPUs (AMD EPYC).", "all-electron r²SCAN single points without spin in PySCF, of the pair and its atoms (2 atoms): 268 s on 16 vCPUs (AMD EPYC)."]}